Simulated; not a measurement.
{"formula": "Ti3TeS8", "space_group": "R-3m", "property": "electric field gradients and quadrupole couplings", "method": {"name": "r²SCAN+rVV10", "program": "dft", "known_error": "In our tests on 74 crystals, 83 quadrupole couplings of various elements lay typically 10% from the measured ones, and within 25% four times in five, though small ones can be far off."}, "notes": ["The gradients are for atoms at rest. Vzz is the tensor's principal value of largest size. A coupling is the size of eQVzz/h, for the isotope's tabulated quadrupole moment Q (Stone, IAEA, INDC(NDS)-0833, 2021). A site's number counts its element's sites in the structure's order.", "Spin–orbit coupling is left out, which can move the gradients at and beside Te. In our tests it moved some heavy elements' by next to nothing, and Bi's in Bi₂Se₃ by over half.", "The remaining notes are on the crystal's structure and ground state.", "Without spin–orbit coupling, a narrow gap in r²SCAN+rVV10 of a compound of Sb, Te, Hg or Tl can be too wide as well as too narrow."], "values": {"sites": {"Ti": {"Vzz_1e21_V_per_m2": 1.23, "asymmetry": 0.71, "Vzz_axis": "towards a neighbouring S", "isotope": "49Ti", "quadrupole_coupling_size_MHz": 7.36, "highest_NQR_line_MHz": 1.49}, "Te": {"Vzz_1e21_V_per_m2": -5.86, "asymmetry": 0.0}, "S1": {"Vzz_1e21_V_per_m2": -2.03, "asymmetry": 0.0, "isotope": "33S", "quadrupole_coupling_size_MHz": 3.41, "highest_NQR_line_MHz": 1.71}, "S2": {"Vzz_1e21_V_per_m2": 10.1, "asymmetry": 0.22, "isotope": "33S", "quadrupole_coupling_size_MHz": 16.9, "highest_NQR_line_MHz": 8.5}}}, "structure": {"cell": {"a": 7.069, "c": 17.687}, "sites": [["Ti", "9d", 0.5, 0, 0.5], ["Te", "3b", 0, 0, 0.5], ["S", "6c", 0, 0, 0.2442], ["S", "18h", 0.1582, 0.8418, 0.0871]], "relaxed_in": "r²SCAN+rVV10", "starting_structure": "a calculated one from the Alexandria database"}, "ground_state": {"method": "r²SCAN+rVV10", "program": "dft", "energy_above_hull_meV_per_atom": 60, "magnetic_order": "none"}, "notes_on_the_results": {"notes": ["The remaining notes are on the crystal's structure and ground state.", "The crystal's relaxation began in space group C2/m with 12 atoms in the primitive cell, and ended within 0.03 Å of the higher symmetry of space group R-3m."]}, "run_times": {"this_property": ["r²SCAN+rVV10 single point with electric field gradients (12 atoms, 144 k-points): 10 s on 16 vCPUs (AMD EPYC)."]}}